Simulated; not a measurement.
{"formula": "K3ErSi3O8(OH)2", "space_group": "Pnma", "property": "point defect", "of": {"defect": "Al on Si's site", "site": ["Si", "8d", 0.0986, 0.6035, 0.9126]}, "method": {"name": "r²SCAN supercell at one k-point, searched from several starting structures in PBEsol, corrected for its size, and set against HSE06's band edges", "program": "VASP 6.6.1, with our DFT code for the band edges and the permittivity, and pydefect 0.10.1 for the correction", "known_error": "Twenty-four acceptors' levels were 0.26 eV from measured ones on average, and mostly too deep; formation energies were 0.5 eV off for Schottky and Frenkel pairs, nearly all in halides, and a like calculation of neutral oxygen vacancies was 0.8 eV off."}, "notes": ["This Al has no valence electron left to give once the defect's charge is −1, so at +1 the further holes are on the host's atoms. Only the nearest neighbours are listed, so longer bonds may be left out.", "The remaining notes are on the crystal's structure and ground state.", "Er is calculated as trivalent, with its 4f electrons held in the core, so their moment and levels are left out. Its PAW file is pslibrary's, regenerated with an added f projector that was set by agreement with VASP.", "The gap in r²SCAN is usually too narrow, but the 4f levels that are left out, above all Pr's and Tb's, can really lie inside a wide gap, and make the real one narrower still."], "caution": "Some of these results are doubtful; see the notes after them.", "values": {"stable_charges": null, "transition_levels": null, "formation_energy_with_fermi_level_at_valence_band_top_eV": null, "formation_energy_with_fermi_level_in_mid_gap_eV": null}, "structure": {"cell": {"a": 13.141, "b": 13.466, "c": 5.846}, "sites": [["K", "4c", 0.1273, 0.25, 0.0815], ["K", "8d", 0.1379, 0.0151, 0.4135], ["Er", "4c", 0.4596, 0.25, 0.9135], ["H", "8d", 0.0713, 0.0619, 0.8859], ["Si", "4c", 0.2474, 0.25, 0.5853], ["Si", "8d", 0.0986, 0.6035, 0.9126], ["O", "4c", 0.1261, 0.25, 0.5756], ["O", "4c", 0.2962, 0.25, 0.8351], ["O", "8d", 0.0313, 0.6307, 0.1354], ["O", "8d", 0.0429, 0.6305, 0.6765], ["O", "8d", 0.1305, 0.0166, 0.9133], ["O", "8d", 0.2128, 0.6532, 0.9336]], "relaxed_in": "r²SCAN", "starting_structure": "a calculated one from the Materials Project"}, "ground_state": {"method": "r²SCAN", "program": "our DFT code", "energy_above_hull_meV_per_atom": 0, "magnetic_order_without_4f_moments": "none"}, "notes_on_the_results": {"notes": ["Charges from +3 to −1 were calculated, in a supercell of 152 atoms whose images lie 11.7 Å apart. There, at one mean-value k-point, away from Γ, VASP relaxed 16 defect structures with PBEsol, and then, with r²SCAN, the best at each charge that the defect held. A relaxation stops, often at its first step in the second functional, once it is predicted to gain under 4 meV more in the first or 8 meV in the second, and that gain is counted. One that runs out of steps may have up to 50 meV left. The size correction (after Kumagai and Oba) uses a static permittivity of 6.5 to 12.2 by axis. Of two sites it is on the one that is lowest at a charge of −1, by 0.29 eV in PBEsol. Its other charges were started only there, and on another site its levels may differ.", "The band edges are HSE06's, by our DFT code, 6.5 eV apart. Aligned by the mean electrostatic potential, HSE06's valence-band top lies 0.81 eV below r²SCAN's, and its conduction-band bottom 0.24 eV above r²SCAN's, whose gap is 5.49 eV with the supercell's settings. The 4f electrons of Er are held in the core, so any band edge, level or trapping that they would bring is left out. Unless it is said below, a deep level stays put while those edges move, so its depth changes by that edge's shift.", "The defect's levels aren't settled, since at a charge of +2 a run didn't finish or didn't settle.", "The study goes on without counting those runs of the defect, so none of the numbers below is settled. That leaves no calculated state at a charge of +2, though one there may be stable. It may lie far lower, so any formation energy below may be far too high, and any charge beyond those that were calculated is a guess. As the Fermi level rises through the gap, the defect's charge goes from +1 to 0, then −1. (+1/0) lies 1.00 eV above the valence-band top and 5.53 eV below the conduction-band bottom. (0/−1) lies 1.45 eV above the valence-band top and 5.08 eV below the conduction-band bottom. A missing state could only deepen the acceptor level.", "At a charge of −1, it has 4 O at 1.72 to 1.78 Å, where Si had 4 O at 1.60 to 1.67 Å. At a charge of 0, with one unpaired electron and 82% of the atoms' spin on two O, it has 4 O at 1.75 Å, where Si had 4 O at 1.60 to 1.67 Å. At a charge of +1, it has 5 O at 1.74 to 1.94 Å, where Si had 4 O at 1.60 to 1.67 Å, and lies 0.3 Å off the site, and 2 O atoms have moved 1.4 to 1.5 Å off their sites, and two O have formed a bond of 1.52 Å.", "Formation energy, not settled: 0.33 eV with the Fermi level in mid-gap (1.14 eV at the valence-band top and −2.94 eV at the conduction-band bottom), under the conditions of growth that favour the defect most, with chemical potentials, counted from the elements at 0 K, of −6.85 eV for Al and −7.44 eV for Si, in equilibrium with O₂ gas at 1000 K and 1 bar, solid K₃ErSi₂O₇ from the Materials Project, solid Er(OH)₃ from the Materials Project, solid KOH·2H₂O from the Materials Project and solid KAlSiO₄ from the Materials Project. Where the energy is below zero, the defect would form until it had moved the Fermi level.", "At a charge of 0 the defect can capture an electron from the conduction-band bottom, which frees 5.08 eV. Its luminescence isn't settled, since its levels aren't, so these numbers are only for information. The atoms then move, by 3.4 amu^½ Å in mass-weighted distance, and give 1.29 eV to phonons, so the emission peaks at 3.79 eV. Of that relaxation, 0.42 eV is the correction for the cell's size, mostly for the ions' polarisation beyond it. The motion and its forces are only those within the cell. By the forces that set off that motion, the phonons' mean energy is 84 meV, and so the Huang–Rhys factor is 15. That makes the band 0.78 eV wide at half its height in the cold, and 0.81 eV at 300 K. The two states' parabolas cross 2.8 eV up, which is the classical barrier to capture without light. Any error in HSE06's gap passes into these energies."]}, "run_times": {"this_property": ["Our DFT code, r²SCAN single point (76 atoms, 8 k-points): 34 s on 4 vCPUs (AMD EPYC).", "Our DFT code, HSE06 single point (76 atoms, 6 k-points): 3.7 min on 32 vCPUs (AMD EPYC).", "Our DFT code, r²SCAN single point with band energies (76 atoms, 45 k-points, bands at 4 k-points): 25 s on 16 vCPUs (AMD EPYC).", "Our DFT code, r²SCAN DFPT Γ-point phonons, permittivity and Born charges with their ground state (76 atoms, 8 k-points): 67 min on 16 vCPUs (AMD EPYC).", "pydefect, finite-size charge corrections, 17 runs: 2 to 5 s each on 4 vCPUs, summing to 54 s.", "Its runs, timed or not, include those on the perfect crystal, and any on an element, but not those behind its hull of competing phases."]}}